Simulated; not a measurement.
{"formula": "TbMgNi", "space_group": "Cmcm", "property": "Raman spectrum", "method": {"name": "harmonic modes at Γ, from force constants by perturbation theory in r²SCAN", "program": "Our DFT code, with our own scripts for the modes and their symmetries", "known_error": "In our tests on 8 metals, half of 23 measured Raman lines were met within 2.1%, but three were 13 to 15% off."}, "notes": ["The lines' areas aren't calculated.", "The k-points can move a metal's low modes far: in our tests a denser mesh raised one by half in one metal, and made a large imaginary one real in another.", "Our tests of these vibrations against measurement had no crystal with a partly filled 4f shell in the core.", "The remaining notes are on the crystal's structure and ground state.", "Tb is calculated as trivalent, with its 4f electrons held in the core, so their moment and levels are left out. Its PAW file is pslibrary's, regenerated with an added f projector that was set by agreement with VASP."], "caution": "Some of these results are doubtful; see the notes after them.", "values": {"lines_allowed_by_symmetry": 9, "strongest_line_cm-1": null, "strongest_line_percent_of_area": null, "strongest_line_efficiency_1e-9_per_cm_per_sr": null, "total_efficiency_1e-9_per_cm_per_sr": null, "lines": [{"frequency_cm-1": 72, "symmetry": "B1g", "kinetic_energy_and_motion": "Tb 89%"}, {"frequency_cm-1": 74, "symmetry": "B3g", "kinetic_energy_and_motion": "Tb 92%"}, {"frequency_cm-1": 110, "symmetry": "Ag", "kinetic_energy_and_motion": "Tb 94%"}, {"frequency_cm-1": 153, "symmetry": "Ag", "kinetic_energy_and_motion": "Ni 96%"}, {"frequency_cm-1": 158, "symmetry": "B1g", "kinetic_energy_and_motion": "Ni 91%"}, {"frequency_cm-1": 179, "symmetry": "B3g", "kinetic_energy_and_motion": "Ni 94%"}, {"frequency_cm-1": 209, "symmetry": "B1g", "kinetic_energy_and_motion": "Mg 97%"}, {"frequency_cm-1": 226, "symmetry": "B3g", "kinetic_energy_and_motion": "Mg 98%"}, {"frequency_cm-1": 231, "symmetry": "Ag", "kinetic_energy_and_motion": "Mg 98%"}], "optical_modes_by_where_symmetry_allows_them": {"Raman": "3Ag + 3B1g + 3B3g", "infrared": "2B1u + 2B2u + 2B3u"}}, "structure": {"cell": {"a": 3.638, "b": 17.719, "c": 3.937}, "sites": [["Tb", "4c", 0, 0.0868, 0.25], ["Mg", "4c", 0, 0.2966, 0.25], ["Ni", "4c", 0, 0.4577, 0.25]], "relaxed_in": "r²SCAN", "starting_structure": "a calculated one from the Materials Project"}, "ground_state": {"method": "r²SCAN", "program": "our DFT code", "energy_above_hull_meV_per_atom": 0, "magnetic_order_without_4f_moments": "none"}, "notes_on_the_results": {"notes": ["In r²SCAN the crystal has no gap, so any laser would be in resonance.", "A separate calculation of its harmonic spectrum, by frozen waves, found no imaginary mode at its own wavevectors.", "The remaining notes are on the crystal's structure and ground state.", "Learned potentials relaxed some other structures of this formula and put them higher, and DFT didn't calculate them, so one may still be lower."]}, "run_times": {"this_property": ["Our DFT code, r²SCAN DFPT Γ-point phonons with their ground state (6 atoms, 720 k-points): 9.7 min on 16 vCPUs (Intel Xeon)."]}}